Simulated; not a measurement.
{"formula": "GaCrS3", "space_group": "Pnma", "property": "electric field gradients and quadrupole couplings", "method": {"name": "r²SCAN", "program": "dft", "known_error": "In our tests on 74 crystals, none a known magnet or with a U, 83 quadrupole couplings lay typically 10% from the measured ones, but small ones can be far off, and in four salts with nearly degenerate d orbitals Fe's Mössbauer splittings were mostly 1.6 to 3 times too large."}, "notes": ["The gradients are for atoms at rest. Vzz is the tensor's principal value of largest size. A coupling is the size of eQVzz/h, for the isotope's tabulated quadrupole moment Q (Stone, IAEA, INDC(NDS)-0833, 2021). A site's number counts its element's sites in the structure's order.", "The gradients are those of the magnetic state, whose order, uneven filling of the orbitals or slight distortion can give a site a gradient or an asymmetry that the structure's symmetry forbids. Where it makes a site's atoms differ, the largest is given. An NQR line leaves out the hyperfine field of that order, which would split it.", "The remaining notes are on the crystal's structure and ground state.", "r²SCAN can choose the wrong magnetic order, or give one to a crystal that really has none."], "caution": "Some of these results are doubtful; see the notes after them.", "structure": {"cell": {"a": 9.783, "b": 3.586, "c": 11.881}, "sites": [["Ga", "4c", 0.2345, 0.25, 0.2042], ["Cr", "4c", 0.404, 0.25, 0.8903], ["S", "4c", 0.2615, 0.25, 0.3932], ["S", "4c", 0.4065, 0.25, 0.683], ["S", "4c", 0.4266, 0.25, 0.0953]], "relaxed_in": "r²SCAN", "starting_structure": "a calculated one from the Open Quantum Materials Database"}, "values": {"sites": {"Ga": {"Vzz_1e21_V_per_m2": -1.13, "asymmetry": 0.93, "Vzz_axis": "towards a neighbouring S", "isotope": "69Ga", "quadrupole_coupling_size_MHz": 4.66, "highest_NQR_line_MHz": 2.64}, "Cr": {"Vzz_1e21_V_per_m2": 1.02, "asymmetry": 0.57, "isotope": "53Cr", "quadrupole_coupling_size_MHz": 3.69, "highest_NQR_line_MHz": 1.94}, "S1": {"Vzz_1e21_V_per_m2": -3.9, "asymmetry": 0.92, "isotope": "33S", "quadrupole_coupling_size_MHz": 6.54, "highest_NQR_line_MHz": 3.7}, "S2": {"Vzz_1e21_V_per_m2": 4.89, "asymmetry": 0.8, "isotope": "33S", "quadrupole_coupling_size_MHz": 8.21, "highest_NQR_line_MHz": 4.52}, "S3": {"Vzz_1e21_V_per_m2": 6.82, "asymmetry": 0.13, "isotope": "33S", "quadrupole_coupling_size_MHz": 11.4, "highest_NQR_line_MHz": 5.74}}}, "ground_state": {"method": "r²SCAN", "program": "dft", "energy_above_hull_meV_per_atom": 0, "magnetic_order": "antiferromagnetic"}, "notes_on_the_results": {"notes": ["By Löwdin's projections, Ga's p orbital along the axis of Vzz holds 0.57 electrons, and the two across it 0.56 each on average. These counts move charge from anions to cations, so they compare only between sites with like neighbours, and to about 0.03 electron. In our tests an imbalance of under 0.2 electron followed the gradient poorly.", "Where the asymmetry is near 1, Vzz's sign and axis say little.", "The remaining notes are on the crystal's structure and ground state.", "Without a U, the gap in r²SCAN of a compound with moments on an open d shell can be several times too narrow."]}, "run_times": {"this_property": ["r²SCAN single point with electric field gradients (20 atoms, 96 k-points, spin-polarised): 32 s on 16 vCPUs (AMD EPYC).", "r²SCAN single point (20 atoms, 96 k-points, spin-polarised): 34 s on 16 vCPUs (AMD EPYC).", "Together these used 18 vCPU-minutes."]}}